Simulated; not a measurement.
{"formula": "Ba3Se2S", "space_group": "C2/c", "property": "electronic permittivity and Born charges", "method": {"name": "HSE06 perturbation theory, with the ions held, on the structure from r²SCAN+rVV10", "program": "dft", "known_error": "In our tests of HSE06 on 19 crystals without moments, the electronic permittivity was typically 2% from the measured one, and at worst 35% too low."}, "notes": ["The indices and the reflectance, at normal incidence, hold well below the gap and above the vibrations, and the polarisability is by Clausius and Mossotti's relation. A single permittivity is a mean over directions, and the single index and the reflectance follow from the mean electronic permittivity. The principal indices are listed lowest first, and the birefringence is their spread.", "Tensors have x along a and y in the plane of a and b, and a Born tensor is that of the atom at its site's listed position, with a row for each direction of the field. An element's sites are numbered in the structure's order.", "The structure's stability wasn't tested in HSE06.", "The remaining notes are on the crystal's structure and ground state.", "The gap in r²SCAN+rVV10 is typically 20 to 30% too narrow, by our tests."], "structure": {"cell": {"a": 8.008, "b": 13.87, "c": 8.002, "beta": 109.45}, "sites": [["Ba", "4c", 0.25, 0.25, 0], ["Ba", "8f", 0.2422, 0.0808, 0.5011], ["Se", "4e", 0, 0.2512, 0.25], ["Se", "4e", 0, 0.5832, 0.25], ["S", "4e", 0, 0.916, 0.25]], "relaxed_in": "r²SCAN+rVV10", "starting_structure": "a calculated one from the Alexandria database"}, "values": {"electronic_permittivity": 4.57, "refractive_index": 2.14, "principal_refractive_indices": [2.137, 2.138, 2.138], "birefringence": 0.001, "reflectance_below_the_gap": 0.131, "electronic_polarisability_Å3_per_formula_unit": 27.2, "electronic_permittivity_tensor": [[4.57, 0, 0], [0, 4.57, 0], [0, 0, 4.57]], "born_charges_e": [{"site": "Ba1", "mean": 2.54, "tensor": [[2.56, -0.05, -0.02], [-0.04, 2.52, -0.04], [-0.02, -0.04, 2.54]]}, {"site": "Ba2", "mean": 2.54, "tensor": [[2.53, -0.02, 0.01], [-0.01, 2.55, -0.02], [0.01, -0.02, 2.54]]}, {"site": "Se1", "mean": -2.5, "tensor": [[-2.51, 0, 0.01], [0, -2.5, 0], [0.02, 0, -2.5]]}, {"site": "Se2", "mean": -2.5, "tensor": [[-2.48, 0, -0.04], [0, -2.52, 0], [-0.04, 0, -2.5]]}, {"site": "S", "mean": -2.62, "tensor": [[-2.63, 0, 0.02], [0, -2.6, 0], [0.02, 0, -2.62]]}]}, "ground_state": {"method": "r²SCAN+rVV10", "program": "dft", "energy_above_hull_meV_per_atom": 6, "magnetic_order": "none"}, "run_times": {"this_property": ["HSE06 single point (12 atoms, 18 k-points): 28 s on 16 vCPUs (Intel Xeon).", "HSE06 DFPT permittivity and Born charges with their ground state (12 atoms, 18 k-points, further k-points of its own for the field's response): 3.3 min on 32 vCPUs (Intel Xeon).", "Together these used 1.9 vCPU-hours."]}}